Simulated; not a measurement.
{"property": "capture of carriers at a defect's level", "host": "α-quartz SiO₂", "formula": "SiO2", "space_group": "P3_221", "defect": "Re on a site of Si", "symbol": "Re_Si", "level": "(+1/0)", "series": ["Capture at the levels of Re_Si in α-quartz SiO₂", "Capture at the (+1/0) level of Re_Si in α-quartz SiO₂, alone and with a neighbouring defect", "Capture at the (+1/0) level of defects on a site of Si in α-quartz SiO₂", "Capture at the (+1/0) level of Re on a cation's site, in several hosts"], "method": "Every value is calculated by DFT, and not measured, in our plane-wave PAW DFT code. Each is under its method's name: the screened hybrid HSE06; DD-r²SCAN, which is r²SCAN with a share of 1/ε∞ = 0.417 of unscreened exact exchange; the middle-range hybrid HISS; or plain r²SCAN, whose gap is too narrow. The cell has 144 sites, on r²SCAN's lattice, with one mean-value k-point and smooth cutoffs centred on 510 eV (HSE06 and HISS) and 540 eV (DD-r²SCAN and r²SCAN). Each charge's start came from a search of many sites, shapes and spins in r²SCAN and HSE06. HSE06 relaxed those starts. To find two states that a downhill path joins, one charge's structure is then given the other charge and relaxed. Each method relaxed both states at those spins, and followed each along the line through the minima, with closed shells kept unpolarised. Lower electronic states were searched for at both minima's structures, and not at the other points. The points take a looser SCF tolerance than the default, which moved a test's energy by under 0.2 meV. Where the carrier leaves its orbital on the defect, the difference of the two curves is extended as a straight line. Levels have Kumagai and Oba's correction (Phys. Rev. B 89, 195205), and count from that method's own band edges. The ions beyond the cell are added, as a second vibration that a point charge displaces, to the relaxation energies, Huang–Rhys factors, light, barriers and cross-sections. Cross-sections follow Alkauskas, Yan and Van de Walle (Phys. Rev. B 90, 075202), on each method's anharmonic curves. All take HSE06's electron–phonon coupling with the bands within 26 meV of the edge, uncorrected for the cell's charge, and a point charge's Sommerfeld factor at HSE06's harmonic mean mass. That analysis is by our own code. There is no spin–orbit coupling, dispersion term, vibrational entropy or narrowing of the gap by vibrations.", "lab_check": {"result": "This kind missed most of the marks that were set before it was compared with measurements. Only its levels passed. The figures are HSE06's, mostly for Si, Ge and GaN, and no gate oxide or silicon nitride was checked.", "levels": "Passed in HSE06 and DD-r²SCAN, and missed in the other two. 55 of 57 were found, and missed by 0.13 eV on average (10% of the gap), and by up to 0.67. DD-r²SCAN's missed by 0.13, HISS's by 0.18 and r²SCAN's by 0.28. Differences within a host missed by 0.14 eV, which is 90% of their mean size, though those over 0.2 eV had the right sign in 93% of pairs. The only three in oxides (Ga₂O₃ and ZnO) were all about 0.4 eV too shallow (34 to 71% of their depth). HSE06's gaps of GaN and AlN are 8% too narrow, and the other hybrids' 5 to 16% too wide. Oxides' gaps may be further off.", "relaxation_energies": "Missed. 20 were too large by 0.17 eV on average (53% of the measured mean), as an offset and not a factor, and the other hybrids' were larger still. In GaN about 0.07 eV of that comes from how the measured ones are defined. Changes within a host were good to 28%, and those over 0.1 eV had the right sign in 96% of pairs. Ten phonon energies were 37% too low, largely as they leave out the ions beyond the cell.", "light": "Missed. All 16 energies were too low, by 0.45 eV on average (17%; DD-r²SCAN's missed by 12% and HISS's by 11%) and by up to 1.3 in ZnO, though changes over 0.2 eV within a host all had the right sign. Ten widths in GaN were within 11% on average, but their order was unreliable.", "cross_sections": "Missed badly. 30 of 44 got a value. The 16 that release under three times their relaxation energy were off by a median factor of 10, and by up to 10⁵. The other 14 were off by a median factor of about 6,000, and by up to 10¹⁰ or more, nearly all too low, as were all 7 at attractive centres.", "barriers": "Missed. The cross-sections' own had a value for only 11, which missed by 0.02 eV on average, or as much as their size. Of the 16 classical barriers on the curves, 8 were under 0.1 eV, and the rest were 0.12 to 2.3 eV. So a high barrier or a small cross-section here doesn't show that the real capture is slow."}, "known_error": "A random sample, of 69 levels of 25 defects, was repeated in HSE06 in a cell about twice as large, at one k-point. In gaps over 2 eV the levels moved by 0.3% of the gap on average, the relaxation energies by 1.5% of their mean and the barriers by 5% of theirs. In narrower gaps those were 1.3%, 7% and 27%, the last mostly in a few cases. Cross-sections typically moved under twofold, but at worst by over 10⁵ (in Ge). By the later, fuller set of those repeats, about one in nine distances between the minima, and one in seven Huang–Rhys factors, moved by 10% or more. Searching 26 crossings in all coordinates changed their barriers by about 20% of their mean, and lowered 5 by over 0.1 eV. In a small cell, VASP's HSE06 repeated 172 sums of the two relaxation energies to 0.3% of their mean in the wider gaps, and to 0.5% in the narrower. In one more it ended in another electronic state, and was 55% higher. A barrier that rests on an extended curve is rough. Searching 47 defects again, with three times the random moves, found a state that was over 0.1 eV lower at 5 of their 154 stable charges (3%), all in oxides.", "definitions": "Q is the mass-weighted distance along the straight line from the higher charge's minimum (x = 0) to the lower's (x = 1). A charge's relaxation energy is its energy at the other's structure above its own minimum. Its phonon energy is from the cell's curvature along Q about that minimum, and its Huang–Rhys factor counts the phonons in its relaxation. A barrier on the curves is the least classical energy at which the two states meet, with the carrier at its band's edge. Tunnelling or a crossing off the line can make a real activation energy far lower, and a repulsive centre's field adds to it. Marcus's is (released − λ)²/4λ, for the mean relaxation energy λ, where the two are within twofold. A capture is inverted if it releases more than the final charge's relaxation energy. Light's energies are vertical ones, between the level and that band's edge. They're given where they lie in the gap and both charges keep the carrier on the defect, and don't show that it glows. A width is at half height, for a Gaussian. It takes one vibration along the line for all those in the cell, and so is narrower than they would give wherever soft and stiff ones both take part. A cross-section is for direct capture by many phonons alone, into one final structure, and is the coefficient over √(3kT/m), with the density-of-states mass. It leaves out capture through excited or hydrogen-like states, other vibrations, Auger capture and light, so a real one can be far larger. The carrier is taken to be in its band, though many oxides trap holes by themselves. A host's atom between the sites, with an empty site beside it, has sometimes just swung aside by about 1 Å, with its bonds whole. A small v is a vacancy.", "notes_with_values_in_HSE06_unless_they_name_another_method": ["Some of these results are doubtful; see the notes after them."], "band_gap_eV": {"HSE06": 7.82, "DD-r²SCAN": 10.58, "HISS": 8.97, "r²SCAN": 6.61}, "level_above_valence_band_eV": {"HSE06": 3.85, "DD-r²SCAN": 5.46, "HISS": 4.43, "r²SCAN": 3.08}, "distance_between_the_minima_u½Å": {"HSE06": 3.94, "DD-r²SCAN": 4.19, "HISS": 4.08, "r²SCAN": 4.01}, "longest_move_of_an_atom_Å": {"HSE06": 0.43, "DD-r²SCAN": 0.44, "HISS": 0.43, "r²SCAN": 0.43}, "part_of_each_relaxation_energy_from_ions_beyond_the_cell_eV": 0.33, "states": [{"charge": 1, "net_spin_μB": 2, "structure_in_HSE06": "One Re lies on a 4-fold site of Si, with 4 O at 1.81 to 1.83 Å.", "relaxation_energy_eV": {"HSE06": 1.33, "DD-r²SCAN": 1.43, "HISS": 1.4, "r²SCAN": 1.3}, "phonon_energy_meV": {"HSE06": 22, "DD-r²SCAN": 21, "HISS": 22, "r²SCAN": 21}, "Huang_Rhys_factor": {"HSE06": 48.0, "DD-r²SCAN": 54.0, "HISS": 52.0, "r²SCAN": 48.0}}, {"charge": 0, "net_spin_μB": 1, "structure_in_HSE06": "One Re lies on a 4-fold site of Si, with 4 O at 1.85 to 1.89 Å.", "relaxation_energy_eV": {"HSE06": 1.5, "DD-r²SCAN": 1.58, "HISS": 1.55, "r²SCAN": 1.52}, "phonon_energy_meV": {"HSE06": 29, "DD-r²SCAN": 29, "HISS": 29, "r²SCAN": 28}, "Huang_Rhys_factor": {"HSE06": 43.0, "DD-r²SCAN": 46.0, "HISS": 45.0, "r²SCAN": 45.0}}], "electron_capture": {"reaction": "Re_Si(+1) + e⁻ → Re_Si(0)", "centre": "attractive", "energy_released_eV": {"HSE06": 3.97, "DD-r²SCAN": 5.12, "HISS": 4.54, "r²SCAN": 3.52}, "barrier_rests_on_an_extended_curve_in": "HSE06, DD-r²SCAN, HISS and r²SCAN", "barrier_on_the_curves_eV": {"DD-r²SCAN": "over 2.5", "HISS": "1.5 to 2.2, by where the extension begins"}, "Marcus's_barrier_eV": {"HSE06": 1.15, "DD-r²SCAN": 2.17, "HISS": 1.59, "r²SCAN": 0.8}, "emitted_light_eV": {"HSE06": 2.47, "DD-r²SCAN": 3.54, "HISS": 2.99, "r²SCAN": 2.01}, "its_width_at_0_K_eV": {"HSE06": 0.58, "DD-r²SCAN": 0.57, "HISS": 0.57, "r²SCAN": 0.59}, "absorbed_light_that_frees_the_carrier_eV": {"HSE06": 5.3, "DD-r²SCAN": 6.55, "HISS": 5.95, "r²SCAN": 4.82}, "doubts_on_the_cross_section": "An attractive centre often captures much faster through its hydrogen-like states.", "direct_multiphonon_cross_section_at_300_K_cm²": {"HSE06": 2.8e-22, "DD-r²SCAN": "under 1e-24", "r²SCAN": 2.7e-19}, "in_HSE06": {"coupling_eV_per_u½Å": 0.031, "coupling_taken_at": "Re_Si(0)", "Sommerfeld_factor_at_300_K": 25.0, "coefficient_at_300_K_cm³_per_s": 4.7e-15, "cross_section_cm²": {"150 K": 3.7e-23, "450 K": 2.7e-21}, "its_activation_energy_near_300_K_eV": 0.12}}, "hole_capture": {"reaction": "Re_Si(0) + h⁺ → Re_Si(+1)", "centre": "neutral", "energy_released_eV": {"HSE06": 3.85, "DD-r²SCAN": 5.46, "HISS": 4.43, "r²SCAN": 3.08}, "barrier_on_the_curves_eV": {"DD-r²SCAN": "over 2.5", "HISS": "over 2.5"}, "Marcus's_barrier_eV": {"HSE06": 1.05, "DD-r²SCAN": "over 2.5", "HISS": 1.48, "r²SCAN": 0.5}, "emitted_light_eV": {"HSE06": 2.52, "DD-r²SCAN": 4.03, "HISS": 3.03, "r²SCAN": 1.79}, "its_width_at_0_K_eV": {"HSE06": 0.59, "DD-r²SCAN": 0.6, "HISS": 0.6, "r²SCAN": 0.58}, "absorbed_light_that_frees_the_carrier_eV": {"HSE06": 5.35, "DD-r²SCAN": 7.04, "HISS": 5.98, "r²SCAN": 4.6}, "direct_multiphonon_cross_section_at_300_K_cm²": {"HSE06": "under 1e-24", "DD-r²SCAN": "under 1e-24", "HISS": "under 1e-24", "r²SCAN": 2.8e-22}, "in_HSE06": {"coupling_eV_per_u½Å": 0.002, "coupling_taken_at": "Re_Si(+1)", "Sommerfeld_factor_at_300_K": 1.0}}, "agreement_between_methods": {"the_level_lies": {"in the gap's lower half": "HSE06, HISS and r²SCAN", "in the gap's upper half": "DD-r²SCAN"}, "the_lower_barrier_on_the_curves_is": {"the electron's": "HSE06 and r²SCAN", "neither, within 0.05 eV or both too high": "DD-r²SCAN"}, "the_electron's_capture_is": {"inverted": "HSE06, DD-r²SCAN, HISS and r²SCAN"}, "the_hole's_capture_is": {"inverted": "HSE06, DD-r²SCAN, HISS and r²SCAN"}, "range_of_λ_among_the_hybrids_as_percent_of_its_mean": 6}, "atoms_in_HSE06": {"orbital_that_takes_the_carrier": "By Löwdin's projections at x = 0.5 and one k-point, which can make like atoms differ, it has 75% on Re1 (mostly d), 7% on O4 (mostly p) and 7% on O3 (mostly p), and 0% on the half of the atoms that is furthest from the defect.", "bonds_and_near_distances_that_change_most_Å_from_+1_to_0": ["O3–Re1 1.826 → 1.885", "O4–Re1 1.826 → 1.884", "Si1–O4 1.664 → 1.622", "O3–Si2 1.663 → 1.622", "O1–Re1 1.812 → 1.853", "O2–Re1 1.813 → 1.852"], "columns": "atom | place at x = 0, in Å from the defect's middle | move to x = 1, in Å | moments at x = 0 and 1, in μB | Bader charges likewise", "nearest_atoms": ["Re1 | 0.00 0.00 0.00 | -0.03 -0.06 -0.01 | 1.36 0.74 | 2.63 2.17", "O1 | 0.04 -1.23 -1.33 | -0.21 -0.07 -0.04 | 0.12 0.05 | -1.29 -1.37", "O2 | -1.07 -0.57 1.34 | 0.04 -0.20 0.03 | 0.12 0.05 | -1.29 -1.37", "Si1 | 2.57 -0.26 1.89 | -0.12 0.11 0.00 | 0.02 0.01 | 3.34 3.34", "Si2 | -1.53 2.09 -1.89 | 0.16 -0.06 0.00 | 0.02 0.01 | 3.34 3.34"]}, "curves_in_HSE06": {"columns": "x | Q in u½Å | the cell's energy in eV above its own minimum, of Re_Si(+1) | of Re_Si(0). Brackets mark a point that the curve leaves out, as one charge's electrons are changing their state there or before it, and a dash one that wasn't obtained.", "points": ["-1.52 | -6.00 | 2.641 | –", "-1.19 | -4.67 | 1.453 | –", "-0.82 | -3.21 | 0.630 | –", "-0.39 | -1.53 | 0.135 | (1.641)", "0.00 | 0.00 | 0.000 | 1.166", "0.25 | 0.98 | 0.057 | 0.723", "0.50 | 1.97 | 0.234 | 0.347", "0.75 | 2.95 | 0.544 | 0.092", "1.00 | 3.94 | 0.998 | 0.000", "1.31 | 5.16 | 1.785 | 0.159", "1.60 | 6.30 | 2.752 | 0.612", "1.90 | 7.47 | 4.008 | 1.407", "2.21 | 8.70 | 5.607 | 2.595"]}, "host_crystal": {"primitive_cell_Å": ["4.9192 0.0000 0.0000", "-2.4596 4.2602 0.0000", "0.0000 0.0000 5.4160"], "supercell_matrix": [[-2, 1, 0], [-2, -3, 0], [2, 1, 2]], "nearest_image_Å": 13, "means_over_directions_in_r²SCAN": {"optical_permittivity": 2.4, "static_permittivity": 4.5, "mean_longitudinal_optical_phonon_meV": 124}, "masses_of_one_band_and_valley_in_HSE06": {"electron": {"density_of_states": 0.49, "harmonic_mean": 0.49}, "hole": {"density_of_states": 4.2, "harmonic_mean": 3.0}}}, "notes_on_the_results": {"notes_with_values_in_HSE06_unless_they_name_another_method": ["A level that involves a strongly relaxed state can depend on the cell. "]}, "run_times": ["HSE06 relaxation and search for lower electronic states in our DFT code, 3 runs (144 atoms): 26 to 44 s each on one H200.", "HSE06 in our DFT code: both charges' relaxations, the points of both curves, and the searches for lower electronic states (144 atoms): 245 s on one H200.", "HSE06 relaxation of the perfect supercell, and band edges in the primitive cell, in our DFT code (144 atoms): 15 s on one H200.", "HSE06 electron–phonon couplings with the band edges in our DFT code (144 atoms): 133 s on one H200.", "DD-r²SCAN in our DFT code: both charges' relaxations, the points of both curves, and the searches for lower electronic states (144 atoms): 415 s on one H200.", "DD-r²SCAN relaxation of the perfect supercell, and band edges in the primitive cell, in our DFT code (144 atoms): 14 s on one H200.", "HISS in our DFT code: both charges' relaxations, the points of both curves, and the searches for lower electronic states (144 atoms): 282 s on one H200.", "HISS relaxation of the perfect supercell, and band edges in the primitive cell, in our DFT code (144 atoms): 24 s on one H200.", "r²SCAN in our DFT code: both charges' relaxations, the points of both curves, and the searches for lower electronic states (144 atoms): 773 s on 32 vCPUs (AMD EPYC).", "r²SCAN relaxation of the perfect supercell, and band edges in the primitive cell, in our DFT code (144 atoms): 10 s on 32 vCPUs (AMD EPYC)."]}